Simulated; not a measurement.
{"formula": "Li3TaO4", "space_group": "I4/mmm", "property": "relaxed structure and formation energy", "method": {"name": "r²SCAN", "program": "dft", "known_error": "On oxides and halides in our tests, it missed measured formation enthalpies by 0.07 eV per atom and volumes by 1% on average. Its competing phases and elements may have used any of our builds. Put on one zero, their energies agreed within 0.13 meV per atom in nine of ten, but about one magnetic run in fifty ended in another state."}, "notes": ["A learned potential took the relaxation's first steps, and DFT finished it. No distortion of lower symmetry was looked for, except any that an order of spins or orbitals brings, so the crystal may be unstable against one.", "The values with spin–orbit coupling rest on a further run, with no atom moved. All the others leave it out.", "The hull is built from a list of measured and predicted phases of these elements, in the same method. Most of those were relaxed by a learned potential and then loosely by DFT, which in a few left the potential's cell as it was.", "In our tests the cohesive energies of 22 transition metals missed by 0.4 eV per atom on average, and a compound carries its elements' errors in proportion.", "A label such as Li1 counts that element's sites, in the structure's order.", "The formation energy is relative to bcc Li, bcc Ta and O₂ molecules.", "The gap in r²SCAN is typically 20 to 30% too narrow, by our tests."], "values": {"formation_energy_eV_per_atom": -2.651, "energy_above_hull_meV_per_atom": 60, "cohesive_energy_eV_per_atom": 5.66, "band_gap_eV": 2.09, "gap_is_direct": false, "least_direct_gap_eV": 2.17, "density_g_per_cm3": 6.2, "volume_Å3_per_atom": 8.9, "magnetic_order": "none", "formation_energy_with_spin_orbit_eV_per_atom": -2.649, "band_gap_with_spin_orbit_eV": 2.08, "least_direct_gap_with_spin_orbit_eV": 2.15, "dimensions_of_bonding": 3, "is_polar": false, "nearest_neighbours_Å": {"Ta–O": 1.92, "Li–O": 2.04}, "neighbours": {"Li1": "6 O (4 at 2.04 and 2 at 2.34 Å) [LiO₆ octahedron, uneven bonds]", "Li2": "6 O (4 at 2.06 and 2 at 2.13 Å) [LiO₆ octahedron, angles 84 to 96°]", "Ta": "6 O (2 at 1.92 and 4 at 2.04 Å) [TaO₆ octahedron]", "O1": "4 Li (2 at 2.04 and 2 at 2.13 Å) and 2 Ta at 2.04 Å", "O2": "1 Ta at 1.92 Å and 5 Li (4 at 2.06 and 1 at 2.34 Å)"}, "shortest_distances_of_other_pairs_Å": {"Li–Li": 2.89, "Li–Ta": 2.89}, "lowest_mixture_of_other_formulas": [{"formula": "Li8Ta2O9", "space_group": "P-1", "share_of_atoms": 0.792, "formation_energy_eV_per_atom": -2.616, "structure_is_by_analogy": true}, {"formula": "LiTaO3", "space_group": "R3c", "share_of_atoms": 0.208, "formation_energy_eV_per_atom": -2.946, "structure_is_from": "the Materials Project"}], "energy_above_that_mixture_meV_per_atom": 34}, "measured": ["Measured on Li3TaO4 (alloy, Fm-3m): band gap 4.65 eV.", "Measured on Li3TaO4 (alloy, Fm-3m): smallest direct gap 4.95 eV (diffuse reflectance).", "Measured on Li3TaO4 (C2/c): volume 9.43 Å³/atom (293 K, diffraction)."], "structure": {"cell": {"a": 4.089, "c": 8.518}, "sites": [["Li", "2a", 0, 0, 0], ["Li", "4d", 0, 0.5, 0.25], ["Ta", "2b", 0, 0, 0.5], ["O", "4c", 0, 0.5, 0], ["O", "4e", 0, 0, 0.2749]], "relaxed_in": "r²SCAN", "before_relaxation": {"source": "a calculated one from the Materials Project", "space_group": "I4/mmm", "cell": {"a": 4.13, "c": 8.718}, "sites": [["Li", "2a", 0, 0, 0], ["Li", "4d", 0, 0.5, 0.25], ["Ta", "2b", 0, 0, 0.5], ["O", "4c", 0, 0.5, 0], ["O", "4e", 0, 0, 0.2779]]}}, "notes_on_the_results": {"notes": ["Through its 6 O, Li1 shares edges with 8 Li and 4 Ta, and corners with 4 Li (Li–O–Li 180°) and 2 Ta. Through its 6 O, Li2 shares edges with 8 Li and 4 Ta, and corners with 6 Li (Li–O–Li 168 to 180°). Through its 6 O, Ta shares edges with 12 Li, and corners with 2 Li and 4 Ta (Ta–O–Ta 180°).", "The crystal lies 60 meV per atom above another structure of this formula, a measured one (COD 2202041) in space group C2/c. That structure has a formation energy of −2.710 eV per atom and 9.3 Å³ per atom, and is listed with 32 atoms in its primitive cell. On its own mesh of k-points, that structure's gap is 5.2 eV in r²SCAN.", "No moments survive from a start with parallel spins.", "The band gap is indirect, from a point near k = (0.5, 0.5, 0.18) to Γ. The least direct gap lies at Γ. Here k is in the reciprocal axes of the conventional cell."]}, "run_times": {"relaxation_and_ground_state": ["The learned potential PET-MAD, first guess at the structure, which DFT may not use (8 atoms): 11 s on 4 vCPUs (Intel Xeon).", "r²SCAN single point, 3 runs (8 atoms): from 4 s (75 k-points) to 7 s (128 k-points, spin-polarised) on 4 vCPUs (AMD EPYC), summing to 16 s.", "r²SCAN relaxation (8 atoms, 128 k-points, 6 steps): 7 s on 4 vCPUs (AMD EPYC).", "r²SCAN single point with band energies, 2 runs (8 atoms, 128 k-points): 5 s (bands at 10 k-points) and 7 s (bands at 90 k-points) on 4 vCPUs (AMD EPYC).", "r²SCAN+SOC single point with band energies (8 atoms, 75 k-points, bands at 9 k-points): 6 s on 4 vCPUs (AMD EPYC).", "Together these used 3.5 vCPU-minutes."]}}